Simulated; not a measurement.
{"formula": "Pd4Zn3Al2", "space_group": "C2/m", "property": "relaxed structure and formation energy", "method": {"name": "r²SCAN", "program": "dft", "known_error": "On alloys and other crystals with few anions or none in our tests, it missed measured formation enthalpies by 0.05 eV per atom and volumes by 1.5% on average. Its competing phases and elements may have used any of our builds. Put on one zero, their energies agreed within 0.13 meV per atom in nine of ten, but about one magnetic run in fifty ended in another state."}, "notes": ["A learned potential took the relaxation's first steps, and DFT finished it. No distortion of lower symmetry was looked for, except any that an order of spins or orbitals brings, so the crystal may be unstable against one.", "The hull is built from a list of measured and predicted phases of these elements, in the same method. Most of those were relaxed by a learned potential and then loosely by DFT, which in a few left the potential's cell as it was.", "In our tests the cohesive energies of 22 transition metals missed by 0.4 eV per atom on average, and a compound carries its elements' errors in proportion.", "The states at the Fermi level are averaged over about 0.1 eV.", "A label such as Pd1 counts that element's sites, in the structure's order.", "The formation energy is relative to fcc Pd (ferromagnetic in r²SCAN, unlike the real metal; the moments lower that metal by about 10 meV per Pd atom), hcp Zn and fcc Al.", "Our list of phases has no other structure of this formula, so none was compared."], "structure": {"cell": {"a": 7.955, "b": 3.984, "c": 8.122, "beta": 99.72}, "sites": [["Pd", "4i", 0.019, 0, 0.325], ["Pd", "4i", 0.3299, 0, 0.1148], ["Zn", "2a", 0, 0, 0], ["Zn", "4i", 0.3425, 0, 0.4479], ["Al", "4i", 0.3264, 0, 0.7852]], "relaxed_in": "r²SCAN", "before_relaxation": {"source": "a calculated one from the Alexandria database", "space_group": "C2/m", "cell": {"a": 7.996, "b": 4.021, "c": 8.247, "beta": 99.09}, "sites": [["Pd", "4i", 0.0186, 0, 0.3249], ["Pd", "4i", 0.3297, 0, 0.1153], ["Zn", "2a", 0, 0, 0], ["Zn", "4i", 0.3421, 0, 0.4479], ["Al", "4i", 0.3276, 0, 0.7867]]}}, "values": {"formation_energy_eV_per_atom": -0.656, "energy_above_hull_meV_per_atom": 38, "cohesive_energy_eV_per_atom": 3.77, "band_gap_eV": 0.0, "states_at_fermi_level_per_eV_per_atom": 0.26, "unenhanced_sommerfeld_coefficient_mJ_per_K2_per_mol_of_atoms": 0.62, "density_g_per_cm3": 8.84, "volume_Å3_per_atom": 14.1, "magnetic_order": "none", "dimensions_of_bonding": 3, "is_polar": false, "nearest_neighbours_Å": {"Zn–Zn": 2.51, "Pd–Al": 2.55, "Pd–Zn": 2.6}, "neighbours": {"Pd1": "3 Al (2 at 2.58 and 1 at 2.74 Å), 6 Zn at 2.60 to 2.81 Å and 3 Pd (2 at 2.88 and 1 at 2.91 Å)", "Pd2": "4 Al (2 at 2.55, 1 at 2.67 and 1 at 2.72 Å), 4 Zn (1 at 2.63, 2 at 2.66 and 1 at 2.69 Å) and 4 Pd (2 at 2.87 and 2 at 2.88 Å)", "Zn1": "8 Pd (2 at 2.62, 2 at 2.63 and 4 at 2.66 Å) and 4 Al at 2.85 Å [cuboctahedron]", "Zn2": "3 Zn (1 at 2.51 and 2 at 2.70 Å), 6 Pd at 2.60 to 2.81 Å and 3 Al (1 at 2.76 and 2 at 2.92 Å) [cuboctahedron]", "Al": "7 Pd at 2.55 to 2.74 Å and 5 Zn (1 at 2.76, 2 at 2.85 and 2 at 2.92 Å) [cuboctahedron]"}, "shortest_distances_of_other_pairs_Å": {"Al–Al": 3.98}, "lowest_mixture_of_other_formulas": [{"formula": "PdAl", "space_group": "P2_13", "share_of_atoms": 0.444, "formation_energy_eV_per_atom": -0.926, "structure_is_from": "the Materials Project"}, {"formula": "PdZn", "space_group": "P4/mmm", "share_of_atoms": 0.333, "formation_energy_eV_per_atom": -0.596, "structure_is_from": "the Materials Project"}, {"formula": "PdZn3", "space_group": "I4/mmm", "share_of_atoms": 0.222, "formation_energy_eV_per_atom": -0.376, "structure_is_from": "the Materials Project"}], "energy_above_that_mixture_meV_per_atom": 38}, "notes_on_the_results": {"notes": ["No lower state came from starting with parallel spins."]}, "run_times": {"relaxation_and_ground_state": ["The learned potential PET-MAD, first guess at the structure, which DFT may not use (9 atoms): 30 s on 4 vCPUs (AMD EPYC).", "r²SCAN single point, 2 runs (9 atoms): 6 s (72 k-points, spin-polarised) and 10 s (288 k-points, light settings) on 4 vCPUs (AMD EPYC).", "r²SCAN single point, 3 runs (9 atoms): from 7 s (288 k-points, spin-polarised, light settings) to 12 s (768 k-points) on 16 vCPUs, summing to 28 s.", "r²SCAN relaxation, 2 runs (9 atoms): 14 s (300 k-points, 9 steps) and 21 s (768 k-points, 7 steps) on 16 vCPUs (AMD EPYC).", "r²SCAN single point with band energies (9 atoms, 384 k-points, bands at 482 k-points): 15 s on 16 vCPUs (AMD EPYC).", "Together these used 24 vCPU-minutes."]}}